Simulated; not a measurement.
{"formula": "NbV2Ir3", "space_group": "P4/mmm", "property": "magnetic ordering temperature, exchange couplings and magnons", "method": {"name": "r²SCAN linear response, with a classical Monte Carlo", "program": "The DFT code and UppASD 6.0.2"}, "notes": ["The spins are turned slightly, with all the electrons free to relax, and the energy is mapped on E = −Σ J e·e over pairs of unit vectors, so a positive J favours parallel spins.", "The model leaves out anisotropy, which can hold a collinear order against a small gain.", "The Curie–Weiss temperature is much rougher than an ordering temperature, and can have the wrong sign where couplings compete.", "A coupling's neighbours are the number of such pairs that an atom of its first site has, on average.", "The values leave out spin–orbit coupling.", "The remaining notes are on the crystal's structure and ground state.", "r²SCAN can give a metal moments that are too large, or that the real one lacks, and can choose the wrong order."], "caution": "Some of these results are doubtful; see the notes after them.", "structure": {"cell": {"a": 2.801, "c": 11.051}, "sites": [["Nb", "1a", 0, 0, 0], ["V", "2g", 0, 0, 0.3379], ["Ir", "1d", 0.5, 0.5, 0.5], ["Ir", "2h", 0.5, 0.5, 0.1846]], "relaxed_in": "r²SCAN", "starting_structure": "a calculated one from the Alexandria database"}, "values": {"curie_temperature_K": null, "mean_field_temperature_K": null, "curie_weiss_temperature_K": 152, "model_keeps_the_order": false, "magnon_bandwidth_meV": null, "mean_spins_with_what_they_induce_μB": {"V": 0.85}, "chief_couplings": [{"pair": "V–V", "distance_Å": 2.8, "neighbours": 4, "J_meV": 18.4}, {"pair": "V–V", "distance_Å": 3.58, "neighbours": 1, "J_meV": -1.0}, {"pair": "V–V", "distance_Å": 3.96, "neighbours": 4, "J_meV": -1.1}, {"pair": "V–V", "distance_Å": 4.55, "neighbours": 4, "J_meV": -1.6}, {"pair": "V–V", "distance_Å": 5.6, "neighbours": 4, "J_meV": -8.4}, {"pair": "V–V", "distance_Å": 6.26, "neighbours": 8, "J_meV": 0.9}, {"pair": "V–V", "distance_Å": 7.98, "neighbours": 4, "J_meV": 0.25}, {"pair": "V–V", "distance_Å": 8.4, "neighbours": 4, "J_meV": -2.2}, {"pair": "V–V", "distance_Å": 11.2, "neighbours": 4, "J_meV": 1.1}]}, "ground_state": {"method": "r²SCAN", "program": "dft", "energy_above_hull_meV_per_atom": 43, "magnetic_order": "ferromagnetic", "kind_of_order_is_decided_in_this_method": false}, "notes_on_the_results": {"notes": ["In this calculation it is a metal.", "All of one atom's couplings add up to: V +39.2 meV. The model fades them out between 12 and 24 Å, and each sum is of the faded ones, though the chief couplings are given whole. Couplings that aren't listed change these sums markedly.", "Cooled in UppASD, the model ends in a spiral or canted state, 13 meV per spin below this order. That gain is 40.0% of the cooled state's energy. In that state the V–V pairs at 2.80 Å that are parallel in this order have a mean cosine of +0.38, and the V–V pairs at 5.60 Å that are parallel in this order have a mean cosine of −0.71.", "In a classical Monte Carlo (UppASD) the cooled state orders at 123 K, against 246 K in mean field. Since that state isn't the collinear order that was calculated, neither of its temperatures is given as a value. Couplings from small turns may not hold so far from the calculated order, so they suggest only that turning some spins would lower it. In one direction its order has next to no stiffness, since its layers or chains are hardly coupled or since couplings cancel, and a lone layer or chain of such spins never quite orders. So the Monte Carlo's figure is only an estimate: the temperature at which the order spreads across the finite sample that was simulated, or across one of its layers. Whether and where the real crystal orders would depend on its anisotropy and on quantum fluctuations, which are left out.", "The response is on a k-mesh of 972 points, with a smearing of 0.1 eV.", "A metal's distant couplings converge slowly. In our test on 142 metals of up to 16 atoms, by the force theorem, a k-mesh 1.5 times as fine, with the couplings faded out by 36 Å, changed the mean-field temperature by a median 1%. It changed those stiffnesses and magnon speeds that we would give as values by a median 3%, and one in ten by over 14%, and it reversed the order's stability against small turns in 9 of the metals.", "The remaining notes are on the crystal's structure and ground state.", "The magnetic order is undecided, since the lowest states are too close to rank with confidence."]}, "run_times": {"this_property": ["r²SCAN single point (6 atoms, 196 k-points, spin-polarised, light settings): 9 s on 4 vCPUs (AMD EPYC).", "r²SCAN single point with exchange couplings (6 atoms, 972 k-points, spin-polarised): 8.5 min on 8 vCPUs (Intel Xeon).", "UppASD, classical Heisenberg Monte Carlo temperature scan with the model's ground state (2 spins and 1,336 couplings per cell, supercells of some thousands of spins): 17 min on 4 vCPUs (AMD EPYC).", "Together these used 2.3 vCPU-hours."]}}